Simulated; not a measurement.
{"formula": "PuAm2O6", "space_group": "P-3m1", "property": "optical response and colour of a metal", "method": {"name": "r²SCAN+U (U = 1 eV on Pu)", "program": "dft", "known_error": "In our tests on 21 metals, its reflectance near 633 nm missed the measured one by 4 percentage points in the median, but by 19 to 28 in copper, TiN and AuAl₂, and in an earlier test by 38 in VN."}, "notes": ["The spectrum is that of independent particles, without local fields or spin–orbit coupling. The free electrons' damping isn't calculated, but taken as 0.1 eV. The transitions between bands are smeared by 0.1 eV, and their lifetimes, which would smooth peaks and dips, are left out.", "A reflectance is a flat surface's at normal incidence, and the colour is that of its mirror reflection in daylight. They and ε are means over polarisations. The film is free-standing and has that mean ε, and the sunlight is AM1.5G. The sphere is far smaller than the wavelength, and a value for a range is a mean over photon energy. The dip is the lowest clear local minimum from 390 to 750 nm, and its place is only rough.", "The lowest plasmon is taken as the first energy at which ε₁ rises through zero with an ε₂ under 2, or under 5 if that zero is sharp. The strongest peak of energy loss can lie far higher. Over 8 eV ε₁ often grazes zero, so the plasmon can be many eV wide, and another zero could have counted. Its energy hasn't been tested against measurement.", "The remaining notes are on the crystal's structure and ground state.", "Nearly all the compounds of Am from which the hull is built are copies of like elements' compounds, so a missing competing phase is likelier than usual.", "A partly filled 5f shell has several states in r²SCAN, and a calculation can end in one that is up to 0.1 eV per atom above the lowest, with another gap and another ranking of the magnetic orders. In our tests against measurement, r²SCAN bound trivalent americium too weakly, by about 0.8 eV for each Am atom, and tetravalent by 0.4. So it can make americium divalent where it really isn't.", "The ground state's moments on plutonium and americium are the spins alone, without the orbital moments that spin–orbit coupling brings. The real moments on plutonium and americium, and their order, may be quite different, or they may vanish.", "r²SCAN+U can choose the wrong magnetic order, or give one to a crystal that really has none."], "caution": "The crystal's structure or ground state is in some doubt; see the notes after the results.", "values": {"unscreened_plasma_energy_of_free_electrons_eV": 2.08, "least_unscreened_plasma_energy_over_polarisations_eV": 1.27, "polarisation_of_plasmon_and_onset": "across c", "lowest_plasmon_eV": 15.36, "interband_onset_eV": null, "reflectance_percent": {"450 nm": 15, "550 nm": 11, "633 nm": 8, "650 nm": 11}, "permittivity_at_633_nm": {"ε1": 1.8, "ε2": 1.6}, "dip_in_reflectance": {"wavelength_nm": 610, "reflectance_percent": 7}, "interband_ε2": {"0.5 eV": 20, "0.75 eV": 4.8, "1 eV": 2.2, "1.25 eV": 3.6, "1.5 eV": 4.6, "2 eV": 1.3, "3 eV": 1.4, "5 eV": 4.1}, "colour_CIELAB": {"L*": 39, "a*": -3, "b*": -11, "C*": 12}, "sunlight_absorbed_by_an_opaque_piece_percent": 76, "daylight_through_a_10_nm_film_percent": 86, "width_of_hyperbolic_range_eV": 0.0, "absorption_of_a_small_sphere_in_water_um2_per_um3": {"400 to 700 nm": 7.4, "700 to 1350 nm": 14}, "mean_interband_ε2_from_800_to_2500_nm": 5.5}, "structure": {"cell": {"a": 3.804, "c": 9.378}, "sites": [["Pu", "1a", 0, 0, 0], ["Am", "2d", "1/3", "2/3", 0.334], ["O", "2c", 0, 0, 0.2507], ["O", "2d", "1/3", "2/3", 0.0804], ["O", "2d", "1/3", "2/3", 0.5826]], "relaxed_in": "r²SCAN+U (U = 1 eV on Pu)", "starting_structure": "a guess, made by putting other elements into another crystal's structure, with its cell estimated from like compounds, by learned potentials and a fit to DFT's volumes"}, "ground_state": {"method": "r²SCAN+U", "program": "dft", "energy_above_hull_meV_per_atom": 7, "magnetic_order": "ferromagnetic"}, "notes_on_the_results": {"notes": ["The DFT code chose how many empty bands to sum for the spectrum, and its ε₁ includes the higher ones' part at each photon energy. The spectrum's run starts from the saved density of an earlier SCF, which was checked to have the ground state's energy and moments. That SCF may have taken several tries, with other starts or solvers. Those count in the run's time, but not in its input, iterations or warnings.", "The free electrons' plasma energy is 2.08 eV (2.4 across c and 1.3 along c). The plasmon is given for light polarised across c, where the crystal conducts best. That polarisation's ε₁ first rises through zero at 1.03 eV, but with an ε₂ of 2.5 that is too damped to count as a plasmon. With such a loss a zero counts only if its width is under a fifth of its energy, and this one's width is 0.23 eV, which depends on the assumed damping. The lowest zero that is sharp, or has little loss, is the plasmon at 15.36 eV.", "Up to 8 eV, the mean ε₂ of the transitions between bands has local peaks of 4.8 at 1.4 eV, 2.0 at 3.5 eV and 7.8 at 5.5 eV. For light polarised across c, the ε₂ of the transitions between bands is already over 1 at 0.3 eV, the lowest energy that is looked at, so no onset is given. A clear window, in which it stays under 1 just above the plasmon, is looked for only where the plasmon lies under 5 eV.", "Between 0.5 and 5 eV, a small sphere of it in water absorbs with its most prominent peak at 0.91 eV, where its cross-section for each volume is 33 μm² per μm³ and ε is −3.3 + 2.7i for the polarisation that absorbs most. The sphere's plasmon needs ε₁ near −3.5 and a small ε₂.", "These are the figures of the magnetic order that is given, and can change much with that order. The plasma energy and colour can be far off if the moments are false. Correlation, which makes the electrons of a narrow f band heavier, is left out, so the real plasma energies are probably lower. r²SCAN+U misplaces the f levels of Pu and Am, so the transitions from or to them are unreliable.", "The remaining notes are on the crystal's structure and ground state.", "r²SCAN puts the filled 5f levels of americium too high and the empty ones too low, which can close a gap, and then makes its magnetic order unreliable. Such salts are usually insulators, so the real crystal may well have a gap."]}, "run_times": {"this_property": ["r²SCAN+U single point with independent-particle optics (9 atoms, 882 k-points, k·p interpolation between the k-points, spin-polarised): 13 min on 16 vCPUs (Intel Xeon)."]}}